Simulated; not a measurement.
{"property": "hyperfine couplings of a paramagnetic defect, as ESR and ENDOR would see them", "host": "zinc-blende GaAs", "formula": "GaAs", "defect": "Pd on a site of Ga", "symbol": "Pd_Ga", "charge": 1, "spin_S": "1", "method": "Every coupling is calculated by DFT, and not measured, in the plane-wave PAW program VASP 6.6.1 (a patched build), with the tensors as in Szász, Hornos, Marsman and Gali (Phys. Rev. B 88, 075202). Each is under its method's name: the screened hybrid HSE06; DD-PBE0, an unscreened hybrid with a share of 1/ε∞ = 0.086 of exact exchange (with ε∞ from r²SCAN in our DFT code); the meta-GGA r²SCAN; or the GGA PBEsol. With less exact exchange a trapped carrier tends to spread further. The cell has 216 sites, on r²SCAN's lattice from our DFT code, with one mean-value k-point, a cutoff of 400 eV and the PAW files As_GW, Ga_GW and Pd_sv_GW. The starting structure and the spin came from an earlier search over sites, shapes and spins, in r²SCAN and HSE06 in our DFT code. HSE06 relaxed it at that spin, aiming at forces under 0.05 eV/Å. Each method was then made self-consistent at that one structure and spin, from HSE06's orbitals. To show the one k-point's error, which is probably smaller in the hybrids, PBEsol was also run on a 2×2×2 Monkhorst–Pack mesh. The contact term includes VASP's perturbative term for the core's polarisation at Pd, which VASP finds with a GGA's potential in every method. It leaves out the frozen core's polarisation at As and Ga. No quadrupole coupling is given for Pd and Ga, as the field gradient there depends too much on the PAW file or on spin–orbit coupling. No zero-field splitting is given, since this method can't give one for spins on heavier atoms or on separate anions. The calculation is scalar-relativistic, with no spin–orbit coupling, and so has no g shift and no orbital term. It has no vibrations either. Nuclear spins, moments and abundances are from EasySpin's table, after Stone (IAEA INDC(NDS)-0658 and 0650).", "lab_check": "For transition-metal guests' own nuclei, the method missed its check against 28 measured couplings: HSE06's median error in a coupling's size was 39%, with 8 within 30%. DD-PBE0's was 39%, r²SCAN's 51% and PBEsol's 48%. Even the 16 d³ and d⁵ ions of V to Fe, which have little orbital moment, were all too small in size in HSE06, by 30 to 57%. The 5 d⁷ and d⁸ ions of Co, Ni and Cu, whose orbital term is left out, were all too large, by 15 to 216%. For nuclei other than transition-metal guests' own, the method passed its check against 73 measured couplings of 45 centres: HSE06's median error in a coupling's size was 7%, with 65 within 30%. DD-PBE0's was 7%, r²SCAN's 10% and PBEsol's 19%. HSE06's median error in 16 measured quadrupole couplings' sizes was 8%, and 58 of 71 centres had the point group of their source's model. Signs weren't checked, and many of the measured values were read from abstracts or from others' tables. Another 8 measured centres have no finished calculation.", "known_error": "In tests in HSE06 on a few centres, the largest coupling of the atom with the most spin changed by up to 7% in a cell twice as large (5 centres, in SiC, AlN, Si₃N₄ and HfO₂), by up to 3% with a higher cutoff and finer grids (9 centres), and by under 1% when relaxed further (10). In the first two of those tests, weaker couplings changed by up to 11% and 6%. All of those were at the Γ point. For five more centres in smaller cells of InGaZnO₄, In₂O₃ and ZnO, three of them at a mean-value point, the higher cutoff and finer grids changed none by over 4%. In narrower gaps the spin reaches further, and the errors are larger: for Se⁺ in Si, in PBEsol, 512 sites on a mesh changed the nearest Si's coupling by about 20%, and a weaker one by over a factor of two. Each PAW file was tested on a few small radicals or free ions, against all-electron X2C in PySCF in the same functional, with the coupling's operator by our own code. Each isotope below has VASP's error in a for the worst test with s-like spin, and for the worst with pure p or d spin, whose a comes from polarisation alone, where there was such a test. Those errors are percentages of the all-electron HSE06 value, and a positive one lies on the side away from zero. With p or d spin, much of r²SCAN's and PBEsol's difference from HSE06 in a is this error in the core's treatment, so b and the atoms' spins compare the functionals more fairly. The field gradients weren't tested in that way. Quadrupole couplings of B, Zn, Ga, Ge and In may be somewhat off. Searching 47 defects again, with three times the random moves, found a state that was over 0.1 eV lower at 5 of their 154 stable charges (3%), all in oxides.", "definitions": "Couplings are for H = S·A·I, with the state's whole spin S, and include the sign of the isotope's magnetic moment. The isotropic part a is the contact term. The axial part b is half of the dipolar principal value of largest size, so an axial tensor has a + 2b along its axis and a − b across it. At g = 2, 28.0 MHz splits a line by 1 mT. Vzz is the electric field gradient's principal value of largest size, and η is |Vxx − Vyy|/|Vzz|. In the methods other than HSE06, b and Vzz are from the principal values whose axes lie nearest to HSE06's. An atom's spin is the net spin, in electrons, of all the space that is nearer to it than to any other atom, so a vacancy's is shared among its neighbours. The parts by angular momentum are those within its PAW sphere, which misses much of a diffuse orbital and can take in some of a neighbour's. Places are in Å from the defect's middle. They and the axes are in the Cartesian frame of the primitive cell below. A small v is a vacancy.", "notes": ["Another state, with S = 0, was relaxed too, and in HSE06 lies 0.03 eV below this one, which is too close to tell which is the ground state.", "In PBEsol and PBEsol on the mesh a level is partly filled, or a filled one lies above an empty one, so there the state isn't a gapped ground state at this spin.", "In PBEsol the largest coupling of the atom with the most spin differs between the one k-point and the mesh by 27% of the larger, so the other methods' values may be rough too.", "Spin lies in the d shell of Pd. Except in high-spin d⁵ and octahedral d³, the missing orbital term can change its couplings by up to a factor of three, or even their sign."], "structure_in_HSE06": {"in_words": "One Pd lies on a 4-fold site of Ga, with 4 As at 2.43 to 2.45 Å.", "atoms_as_element_x_y_z_spin": ["Pd 0.00 0.00 0.00 0.56", "As 1.43 1.39 1.39 0.07", "As 1.48 -1.34 -1.40 0.20", "As -1.41 -1.36 1.46 0.25", "As -1.40 1.44 -1.40 0.30"]}, "spin_on_all_atoms_by_element": {"HSE06": {"As": 1.17, "Ga": 0.28, "Pd": 0.56}, "DD-PBE0": {"As": 1.17, "Ga": 0.32, "Pd": 0.51}, "r²SCAN": {"As": 1.16, "Ga": 0.29, "Pd": 0.55}, "PBEsol": {"As": 1.18, "Ga": 0.36, "Pd": 0.47}, "PBEsol on the mesh": {"As": 1.17, "Ga": 0.36, "Pd": 0.48}}, "isotopes": {"¹⁰⁵Pd": {"I": "5/2", "γ/2π_MHz/T": -1.959, "Q_barn": 0.66, "natural_abundance_percent": 22.33, "tests_on_radicals": {"with pure d spin": {"all_electron_a_in_HSE06_MHz": 134, "VASP's_error_percent": {"HSE06": 2, "r²SCAN": 11, "PBEsol": 0}}}}, "⁷⁵As": {"I": "3/2", "γ/2π_MHz/T": 7.315, "Q_barn": 0.314, "natural_abundance_percent": 100.0, "tests_on_radicals": {"with s-like spin": {"all_electron_a_in_HSE06_MHz": 1127, "VASP's_error_percent": {"HSE06": 2, "r²SCAN": -3, "PBEsol": 3}}, "with pure p spin": {"all_electron_a_in_HSE06_MHz": -25.0, "VASP's_error_percent": {"HSE06": 43, "r²SCAN": 218, "PBEsol": -30}}, "VASP's_error_in_b_in_HSE06_percent": 1}}, "⁶⁹Ga": {"I": "3/2", "γ/2π_MHz/T": 10.248, "Q_barn": 0.171, "natural_abundance_percent": 60.108, "tests_on_radicals": {"with s-like spin": {"all_electron_a_in_HSE06_MHz": 1783, "VASP's_error_percent": {"HSE06": 1, "r²SCAN": -4, "PBEsol": 1}}, "with pure p spin": {"all_electron_a_in_HSE06_MHz": -310, "VASP's_error_percent": {"HSE06": 6, "r²SCAN": 39, "PBEsol": 2}}, "VASP's_error_in_b_in_HSE06_percent": 3}}}, "about_the_shells": "No symmetry was imposed on the runs. The approximate point group has those of the crystal's operations that keep the nearby atoms within 0.07 Å (0.2 Å in a flexible network, if its bonds match), and the main spins and their couplings within 15%, in HSE06 or on a mesh if one was run. Spins and tensors are averaged over it, since the supercell and its k-point often have less symmetry than the defect. Where they split like nuclei by more than that, the group found is too low. A shell is the nuclei of one element that lie about as far from the defect's middle and whose principal values match within about 5% of the largest, by symmetry or by chance. Its values are their mean, and its place, neighbours and axis are those of one of them. Only the defect's own atoms, those with the most spin and the most strongly coupled are given, and none that lies nearly as close to the defect's image in the next cell. The values are for one frozen structure, whose spin can be gathered on fewer atoms than ESR finds. A real centre that hops or tunnels between like distortions shows their average, and one on another of the host's sites may differ.", "shells": [{"nucleus": "¹⁰⁵Pd", "count": 1, "role": "the defect's own and the one with the most spin in HSE06", "place_Å": "0.00 0.00 0.00", "neighbours": "4 As at 2.43 to 2.45 Å", "spin_on_each_atom": {"HSE06": 0.558, "DD-PBE0": 0.512, "r²SCAN": 0.548, "PBEsol": 0.467, "PBEsol on the mesh": 0.478}, "spin_in_its_sphere_in_HSE06": {"s": -0.002, "p": 0.042, "d": 0.383}, "isotropic_a_MHz": {"HSE06": 33.6, "DD-PBE0": 21.9, "r²SCAN": 31.2, "PBEsol": 11.2, "PBEsol on the mesh": 11.5}, "core's_part_of_a_in_HSE06_MHz": 7.72, "axial_b_MHz": {"HSE06": 9.48, "DD-PBE0": 8.51, "r²SCAN": 8.46, "PBEsol": 7.8}, "principal_values_in_HSE06_MHz": [52.6, 29.8, 18.6], "axis_of_b_in_HSE06": "0.47 0.66 0.59"}, {"nucleus": "⁷⁵As", "count": 1, "place_Å": "-1.40 1.44 -1.40", "from_the_nearest_atom_with_the_most_spin_Å": 2.45, "neighbours": "1 Pd at 2.45 Å and 3 Ga at 2.46 to 2.47 Å", "spin_on_each_atom": {"HSE06": 0.296, "DD-PBE0": 0.267, "r²SCAN": 0.273, "PBEsol": 0.24, "PBEsol on the mesh": 0.191}, "spin_in_its_sphere_in_HSE06": {"s": 0.013, "p": 0.149, "d": 0.001}, "isotropic_a_MHz": {"HSE06": 118, "DD-PBE0": 101, "r²SCAN": 116, "PBEsol": 99.1, "PBEsol on the mesh": 67.1}, "axial_b_MHz": {"HSE06": 46.6, "DD-PBE0": 40.7, "r²SCAN": 42.4, "PBEsol": 35.4, "PBEsol on the mesh": 26.9}, "principal_values_in_HSE06_MHz": [211, 76.5, 65.4], "axis_of_b_in_HSE06": "0.59 -0.57 0.58", "quadrupole_coupling_eQVzz/h_MHz": {"HSE06": 32.5, "DD-PBE0": 23.1, "r²SCAN": 21.3, "PBEsol": 16.7, "PBEsol on the mesh": 11.4}, "η_in_HSE06": 0.42}, {"nucleus": "⁷⁵As", "count": 1, "place_Å": "-1.41 -1.36 1.46", "from_the_nearest_atom_with_the_most_spin_Å": 2.44, "neighbours": "1 Pd at 2.44 Å and 3 Ga at 2.45 to 2.48 Å", "spin_on_each_atom": {"HSE06": 0.248, "DD-PBE0": 0.215, "r²SCAN": 0.22, "PBEsol": 0.187, "PBEsol on the mesh": 0.187}, "spin_in_its_sphere_in_HSE06": {"s": 0.008, "p": 0.126, "d": 0.002}, "isotropic_a_MHz": {"HSE06": 70.7, "DD-PBE0": 54.7, "r²SCAN": 69.5, "PBEsol": 51.6, "PBEsol on the mesh": 55.2}, "axial_b_MHz": {"HSE06": 40.1, "DD-PBE0": 33.4, "r²SCAN": 34.9, "PBEsol": 27.8, "PBEsol on the mesh": 27.1}, "principal_values_in_HSE06_MHz": [151, 35.4, 25.7], "axis_of_b_in_HSE06": "-0.59 -0.49 0.64", "quadrupole_coupling_eQVzz/h_MHz": {"HSE06": 41.7, "DD-PBE0": 28.9, "r²SCAN": 28.0, "PBEsol": 22.4, "PBEsol on the mesh": 20.4}, "η_in_HSE06": 0.19}, {"nucleus": "⁷⁵As", "count": 1, "place_Å": "1.48 -1.34 -1.40", "from_the_nearest_atom_with_the_most_spin_Å": 2.44, "neighbours": "1 Pd at 2.44 Å and 3 Ga at 2.45 to 2.49 Å", "spin_on_each_atom": {"HSE06": 0.203, "DD-PBE0": 0.178, "r²SCAN": 0.183, "PBEsol": 0.158, "PBEsol on the mesh": 0.167}, "spin_in_its_sphere_in_HSE06": {"s": 0.006, "p": 0.102, "d": 0.002}, "isotropic_a_MHz": {"HSE06": 56.1, "DD-PBE0": 43.4, "r²SCAN": 57.0, "PBEsol": 41.4, "PBEsol on the mesh": 49.8}, "axial_b_MHz": {"HSE06": 32.5, "DD-PBE0": 27.1, "r²SCAN": 28.6, "PBEsol": 22.7, "PBEsol on the mesh": 23.2}, "principal_values_in_HSE06_MHz": [121, 28.2, 18.9], "axis_of_b_in_HSE06": "0.70 -0.44 -0.56", "quadrupole_coupling_eQVzz/h_MHz": {"HSE06": 63.0, "DD-PBE0": 45.7, "r²SCAN": 43.5, "PBEsol": 34.0, "PBEsol on the mesh": 29.6}, "η_in_HSE06": 0.16}, {"nucleus": "⁶⁹Ga", "count": 1, "caution": "Some of these results are doubtful; see the notes after them.", "place_Å": "2.85 0.00 2.84", "from_the_nearest_atom_with_the_most_spin_Å": 4.03, "neighbours": "4 As at 2.45 to 2.47 Å", "spin_on_each_atom": {"HSE06": 0.02, "DD-PBE0": 0.021, "r²SCAN": 0.021, "PBEsol": 0.022, "PBEsol on the mesh": 0.019}, "spin_in_its_sphere_in_HSE06": {"s": 0.004, "p": 0.012, "d": 0.003}, "isotropic_a_MHz": {"HSE06": 27.0, "DD-PBE0": 31.5, "r²SCAN": 32.0, "PBEsol": 36.7, "PBEsol on the mesh": 18.6}, "axial_b_MHz": {"HSE06": 3.04, "DD-PBE0": 2.94, "r²SCAN": 3.13, "PBEsol": 2.74, "PBEsol on the mesh": 2.51}, "principal_values_in_HSE06_MHz": [33.1, 24.2, 23.7], "axis_of_b_in_HSE06": "-0.54 0.65 -0.54", "notes_on_the_results": {"caution": ["Between the one k-point and the mesh, PBEsol differs by over a third in this shell's largest hyperfine coupling, so every method is rough there."]}}, {"nucleus": "⁷⁵As", "count": 1, "caution": "Some of these results are doubtful; see the notes after them.", "place_Å": "1.43 1.39 1.39", "from_the_nearest_atom_with_the_most_spin_Å": 2.43, "neighbours": "1 Pd at 2.43 Å and 3 Ga at 2.47 to 2.49 Å", "spin_on_each_atom": {"HSE06": 0.069, "DD-PBE0": 0.071, "r²SCAN": 0.071, "PBEsol": 0.068, "PBEsol on the mesh": 0.118}, "spin_in_its_sphere_in_HSE06": {"s": 0.002, "p": 0.03, "d": 0.003}, "isotropic_a_MHz": {"HSE06": 18.1, "DD-PBE0": 11.9, "r²SCAN": 21.6, "PBEsol": 9.95, "PBEsol on the mesh": 39.3}, "axial_b_MHz": {"HSE06": 7.41, "DD-PBE0": 6.45, "r²SCAN": 6.86, "PBEsol": 5.15, "PBEsol on the mesh": 12.3}, "principal_values_in_HSE06_MHz": [32.9, 17.0, 4.34], "quadrupole_coupling_eQVzz/h_MHz": {"HSE06": 114, "DD-PBE0": 84.2, "r²SCAN": 80.3, "PBEsol": 61.9, "PBEsol on the mesh": 49.4}, "η_in_HSE06": 0.03, "notes_on_the_results": {"caution": ["Between the one k-point and the mesh, PBEsol differs by over a third in this shell's largest hyperfine coupling, so every method is rough there."]}}, {"nucleus": "⁷⁵As", "count": 2, "place_Å": "-1.41 4.28 -4.25", "from_the_nearest_atom_with_the_most_spin_Å": 6.2, "neighbours": "4 Ga at 2.45 to 2.46 Å", "spin_on_each_atom": {"HSE06": 0.029, "DD-PBE0": 0.029, "r²SCAN": 0.03, "PBEsol": 0.029, "PBEsol on the mesh": 0.026}, "spin_in_its_sphere_in_HSE06": {"s": 0.002, "p": 0.015}, "isotropic_a_MHz": {"HSE06": 20.9, "DD-PBE0": 21.5, "r²SCAN": 23.9, "PBEsol": 23.9, "PBEsol on the mesh": 14.9}, "axial_b_MHz": {"HSE06": 5.42, "DD-PBE0": 5.29, "r²SCAN": 5.51, "PBEsol": 5.07, "PBEsol on the mesh": 4.79}, "principal_values_in_HSE06_MHz": [31.7, 15.7, 15.2], "axis_of_b_in_HSE06": "0.45 -0.62 0.64", "quadrupole_coupling_eQVzz/h_MHz": {"HSE06": 13.6, "DD-PBE0": 13.6, "r²SCAN": 12.7, "PBEsol": 13.6, "PBEsol on the mesh": 12.0}, "η_in_HSE06": 0.07}, {"nucleus": "⁷⁵As", "count": 1, "caution": "Some of these results are doubtful; see the notes after them.", "place_Å": "-1.41 -4.22 4.26", "from_the_nearest_atom_with_the_most_spin_Å": 6.17, "neighbours": "4 Ga at 2.45 to 2.46 Å", "spin_on_each_atom": {"HSE06": 0.029, "DD-PBE0": 0.03, "r²SCAN": 0.03, "PBEsol": 0.03, "PBEsol on the mesh": 0.027}, "spin_in_its_sphere_in_HSE06": {"s": 0.002, "p": 0.016}, "isotropic_a_MHz": {"HSE06": 18.1, "DD-PBE0": 18.4, "r²SCAN": 21.1, "PBEsol": 20.7, "PBEsol on the mesh": 15.0}, "axial_b_MHz": {"HSE06": 5.58, "DD-PBE0": 5.49, "r²SCAN": 5.66, "PBEsol": 5.29, "PBEsol on the mesh": 5.02}, "principal_values_in_HSE06_MHz": [29.3, 12.7, 12.4], "axis_of_b_in_HSE06": "-0.50 -0.58 0.64", "quadrupole_coupling_eQVzz/h_MHz": {"HSE06": 9.36, "DD-PBE0": 8.11, "r²SCAN": 7.85, "PBEsol": 7.16, "PBEsol on the mesh": 11.6}, "η_in_HSE06": 0.65, "notes_on_the_results": {"caution": ["Between the one k-point and the mesh, PBEsol differs by over a third in this shell's quadrupole coupling, so every method is rough there."]}}], "agreement_between_methods": {"about": "Each is against HSE06. The overlap is 1 − Σ|s − s′|/Σ(|s| + |s′|) over all atoms, and is 1 where their spins are the same. The counts and the mean are over the shells above that have a principal value of 5 MHz or more in HSE06, and the mean is of the changes' sizes, in the principal value whose axis lies nearest to that of HSE06's largest.", "DD-PBE0": {"overlap_of_the_atoms'_spins": 0.93, "shells_with_the_same_sign_of_a": "8 of 8", "same_strongest_shell": true, "mean_change_in_the_largest_principal_value_percent": 15}, "r²SCAN": {"overlap_of_the_atoms'_spins": 0.96, "shells_with_the_same_sign_of_a": "8 of 8", "same_strongest_shell": true, "mean_change_in_the_largest_principal_value_percent": 9}, "PBEsol": {"overlap_of_the_atoms'_spins": 0.87, "shells_with_the_same_sign_of_a": "8 of 8", "same_strongest_shell": true, "mean_change_in_the_largest_principal_value_percent": 26}}, "host_crystal": {"space_group": "F-43m", "primitive_cell_Å": ["2.8340 -2.8341 0.0000", "-2.8340 0.0000 -2.8340", "2.8340 2.8341 0.0000"], "supercell_matrix": [[3, 6, 3], [3, 0, 3], [3, 0, -3]], "nearest_image_Å": 17}, "run_times": ["a rough start in PBEsol or PBEsol+U, an HSE06 relaxation, and the couplings in HSE06 and then in the three other methods, and in PBEsol on a mesh, in VASP (216 atoms): 30,278 s on 32 vCPUs (AMD EPYC).", "a rough start in PBEsol or PBEsol+U and an HSE06 relaxation of the other state, in VASP (216 atoms): 16,284 s on 32 vCPUs (Intel Xeon)."]}